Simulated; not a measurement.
{"material": "P6₃/mmc WSe₂(0001) on Pnma GeSe(100)", "family": "junctions of semiconductors and insulators", "design": {"substrate": "GeSe", "film": "WSe2", "fit": 1}, "method": "One abrupt interface between two stoichiometric slabs in vacuum, at 0 K, with the film strained to the substrate. Indices are on the axes of each space group's standard setting. Each crystal was relaxed beforehand in r²SCAN+rVV10 in VASP. The learned potential PET-MAD ranked its faces and endings, and with D3 chose the arrangement, and but for magnetic metals and some other magnets set the film's thinning and inner displacements and each slab's far face, which DFT holds as they are. r²SCAN+rVV10 in our DFT code (PAW, 480 eV, dipole correction) relaxed up to 6 Å on each side of the interface, and the same atoms of each slab alone, for up to three pairs of endings. The values are those of the pair with the highest work of separation less the cost of its two cuts, which is the potential's less what the bare slabs gain in DFT. Band edges are those of the unstrained bulk crystals in HSE06, plus any spin–orbit shift from r²SCAN in VASP, lined up by the atoms' potentials in each slab's middle, and followed to the interface along any field there.", "check_against_measurements": {"summary": "The valence offsets were compared with published measurements on 103 pairs, whatever face was measured, and the conduction offsets on 40, many of them derived from measured gaps. They were 0.91 and 0.93 eV off (root mean square). Half of the valence offsets were within 0.38 eV, but 19 missed by over 1 eV, and the worst by 3.9 eV. Sorted afterwards, those with a face that is said to be made neutral by a partly filled plane, or with a warning of a field, did no better than predicting no change, and those with a gap of over 6 eV were about 1.2 eV off. The work and the dipole are unchecked. About a fifth of the library was added after this comparison: most of its magnets, ordered alloys and semimetals, every crystal of over 24 atoms, and those with Pr, Nd or a noble gas.", "properties": {"valence offset": {"bar": "missed, with a mean error in a change of 0.92 eV, against a bar of 0.35 and 1.76 for predicting no change", "least_change_taken_as_resolved": "0.95 eV"}, "conduction offset": {"bar": "missed, with a mean error in a change of 0.70 eV, against a bar of 0.35 and 1.42 for predicting no change", "least_change_taken_as_resolved": "0.95 eV"}}}, "warnings": ["Nothing tests how far the two crystals would react in time, or whether this interface could be grown. Other faces, endings or oxygen contents can give very different values."], "caution": "Some of these results are doubtful; see the notes after them.", "substrate": {"formula": "GeSe", "space_group": "Pnma", "lattice_lengths_A": [10.904, 3.785, 4.571], "face": "(100)", "cells_in_the_ending": 1, "outer_planes_before_relaxing": "GeSe, GeSe at 2.6 Å", "on_the_relaxed_bare_face": "each element's outermost atom lies at a depth of 0.0 Å for Ge and 0.2 Å for Se", "hse06_gap_eV": 1.33, "r2scan_rvv10_gap_without_spin_orbit_coupling_eV": 1.04, "spin_orbit_coupling_included": true, "bare_ionisation_energy_eV": 4.97, "bare_electron_affinity_eV": 3.64}, "film": {"formula": "WSe2", "space_group": "P6_3/mmc", "lattice_lengths_A": [3.299, 3.299, 13.083], "face": "(0001)", "cells_in_the_ending": 1, "outer_planes_before_relaxing": "Se, W at 1.7 Å", "on_the_relaxed_bare_face": "each element's outermost atom lies at a depth of 0.0 Å for Se and 1.6 Å for W", "note": "The lattice lengths are the unstrained crystal's, and the bare levels the strained film's.", "hse06_gap_eV": 1.42, "r2scan_rvv10_gap_without_spin_orbit_coupling_eV": 1.12, "spin_orbit_coupling_included": true, "bare_ionisation_energy_eV": 5.23, "bare_electron_affinity_eV": 3.82}, "fit": "7 cells of WSe₂(0001) on 4 of GeSe(100), with [41-50] along [021], in 69.2 Å² and 164 atoms; the film is strained by +4.7% and +0.1% in the plane and −0.8% along its normal", "values": {"valence_offset_eV": -0.31, "conduction_offset_eV": -0.23, "work_of_separation_J_per_m2": 0.38, "shortest_distance_across_A": 3.43, "interface_dipole_eV": -0.05, "alignment": "staggered (type II), with the lower conduction edge in WSe₂ and the higher valence edge in GeSe"}, "standard_errors": {}, "definitions": {"valence_offset_eV": "The film's valence edge less the substrate's.", "conduction_offset_eV": "The film's conduction edge less the substrate's.", "work_of_separation_J_per_m2": "The energy to part the interface into two relaxed slabs, with the film still strained.", "shortest_distance_across_A": "The shortest distance between an atom of the substrate and one of the film.", "interface_dipole_eV": "How far joining raises the film's levels against the substrate's, from where a common vacuum level puts them."}, "search": ["the learned potential PET-MAD, with D3's dispersion, relaxed 32 placings, and has a work of separation of 0.37 J/m² for this one", "GeSe ends, before relaxing and in one cell of its face, in GeSe, GeSe at 2.6 Å", "WSe₂ ends, before relaxing and in one cell of its face, in Se, W at 1.7 Å"], "other_endings": [], "bonding": "shortest distance across 3.43 Å (Se–Ge, the film's atom first); contacts within 1.17 times their covalent radii and 0.7 Å of both atoms' shortest: none", "structure": {"cell_A": [[7.571, 4.571, 0.0], [-7.571, 4.571, 0.0], [0.0, 0.0, 64.0]], "symbols": "Ge Se Se Ge Ge Se Se Ge Ge Se Se Ge Ge Se Se Ge Ge Se Se Ge Ge Se Se Ge Ge Se Se Ge Ge Se Se Ge Ge Se Se Ge Ge Se Se Ge Ge Se Se Ge Ge Se Se Ge Ge Se Se Ge Ge Se Se Ge Ge Se Se Ge Ge Se Se Ge Ge Se Se Ge Ge Se Se Ge Ge Se Se Ge Ge Se Se Ge Se W Se Se W Se Se W Se Se W Se Se W Se Se W Se Se W Se Se W Se Se W Se Se W Se Se W Se Se W Se Se W Se Se W Se Se W Se Se W Se Se W Se Se W Se Se W Se Se W Se Se W Se Se W Se Se W Se Se W Se Se W Se Se W Se Se W Se Se W Se", "substrate_atoms": 80, "positions_from_the_learned_potential_A": [[-0.95, 7.39, 6.62], [4.73, 4.54, 6.83], [-0.95, 6.83, 9.09], [-2.84, 5.12, 9.31], [6.62, 4.04, 12.14], [-2.84, 6.91, 12.4], [-0.95, 4.62, 14.63], [-2.84, 6.33, 14.9], [-0.95, 7.39, 17.59], [4.73, 4.52, 17.86], [-0.95, 6.81, 20.08], [-2.84, 5.1, 20.35], [6.62, 4.04, 23.04], [-2.84, 6.91, 23.31], [-0.95, 4.62, 25.54], [-2.84, 6.33, 25.8], [-0.87, 7.4, 28.64], [4.8, 4.55, 28.84], [-0.88, 6.82, 31.13], [-2.78, 5.1, 31.3], [2.83, 2.82, 6.62], [0.94, 4.54, 6.83], [2.84, 2.26, 9.09], [-6.63, 5.12, 9.31], [2.84, 4.04, 12.14], [0.95, 2.34, 12.4], [-4.73, 4.62, 14.63], [0.95, 1.75, 14.9], [2.84, 2.82, 17.59], [0.95, 4.52, 17.86], [2.84, 2.23, 20.08], [-6.62, 5.1, 20.35], [2.84, 4.04, 23.04], [0.95, 2.34, 23.31], [-4.73, 4.62, 25.54], [0.95, 1.75, 25.8], [2.91, 2.84, 28.62], [1.02, 4.55, 28.82], [2.91, 2.27, 31.11], [-6.55, 5.13, 31.32], [2.83, 7.39, 6.62], [-6.63, 4.54, 6.83], [2.84, 6.83, 9.09], [0.94, 5.12, 9.31], [-4.73, 4.04, 12.14], [0.95, 6.91, 12.4], [2.84, 4.62, 14.63], [0.95, 6.33, 14.9], [2.84, 7.39, 17.59], [-6.62, 4.52, 17.86], [2.84, 6.81, 20.08], [0.95, 5.1, 20.35], [-4.73, 4.04, 23.04], [0.95, 6.91, 23.31], [2.84, 4.62, 25.54], [0.95, 6.33, 25.8], [-4.66, 2.84, 28.62], [-6.56, 4.55, 28.84], [2.91, 6.84, 31.12], [1.02, 5.1, 31.3], [-0.95, 2.82, 6.62], [-2.84, 4.54, 6.83], [-0.95, 2.26, 9.09], [4.73, 5.12, 9.31], [-0.95, 4.04, 12.14], [-2.84, 2.34, 12.4], [6.62, 4.62, 14.63], [-2.84, 1.75, 14.9], [-0.95, 2.82, 17.59], [-2.84, 4.52, 17.86], [-0.95, 2.23, 20.08], [4.73, 5.1, 20.35], [-0.95, 4.04, 23.04], [-2.84, 2.34, 23.31], [6.62, 4.62, 25.54], [-2.84, 1.75, 25.8], [-0.88, 2.84, 28.61], [-2.77, 4.56, 28.82], [-0.87, 2.28, 31.1], [4.81, 5.14, 31.32], [-0.04, 6.66, 57.38], [1.39, 7.98, 55.74], [-0.04, 6.66, 54.11], [1.38, 8.02, 50.77], [-0.06, 6.7, 49.13], [1.38, 8.02, 47.49], [-0.05, 6.69, 44.26], [1.38, 8.01, 42.62], [-0.05, 6.69, 40.98], [-4.74, 4.71, 37.79], [1.4, 7.97, 36.16], [-4.74, 4.71, 34.52], [-3.29, 6.01, 57.38], [-1.85, 7.32, 55.74], [-3.29, 6.01, 54.11], [-1.87, 7.37, 50.77], [-3.3, 6.05, 49.13], [-1.87, 7.37, 47.49], [-3.29, 6.04, 44.26], [-1.86, 7.36, 42.62], [-3.29, 6.04, 40.98], [-0.41, 8.63, 37.79], [-1.85, 7.32, 36.16], [-0.42, 8.63, 34.52], [5.37, 4.7, 57.38], [-0.77, 1.45, 55.74], [5.37, 4.7, 54.11], [-0.79, 1.49, 50.77], [5.35, 4.74, 49.13], [-0.79, 1.49, 47.49], [5.36, 4.73, 44.26], [-0.78, 1.48, 42.62], [5.36, 4.73, 40.98], [0.67, 2.75, 37.8], [-0.76, 1.44, 36.16], [0.67, 2.75, 34.53], [1.04, 0.78, 57.38], [2.47, 2.1, 55.74], [1.04, 0.78, 54.11], [2.46, 2.15, 50.77], [1.03, 0.83, 49.13], [2.46, 2.14, 47.49], [1.03, 0.82, 44.26], [2.47, 2.13, 42.62], [1.03, 0.82, 40.98], [3.91, 3.41, 37.8], [2.48, 2.09, 36.16], [3.91, 3.41, 34.53], [2.12, 4.05, 57.38], [3.55, 5.36, 55.74], [2.12, 4.05, 54.11], [3.54, 5.41, 50.77], [2.11, 4.09, 49.13], [3.54, 5.41, 47.49], [2.11, 4.08, 44.26], [3.55, 5.4, 42.62], [2.11, 4.08, 40.98], [-2.58, 2.1, 37.79], [3.56, 5.35, 36.17], [-2.58, 2.1, 34.53], [-4.37, 2.74, 57.38], [-2.94, 4.06, 55.74], [-4.37, 2.74, 54.11], [-2.95, 4.1, 50.77], [-4.38, 2.79, 49.13], [-2.95, 4.1, 47.49], [-4.38, 2.78, 44.26], [-2.94, 4.09, 42.62], [-4.37, 2.78, 40.98], [-1.5, 5.37, 37.79], [-2.93, 4.05, 36.16], [-1.49, 5.36, 34.53], [-1.12, 3.39, 57.38], [0.31, 4.71, 55.74], [-1.12, 3.39, 54.11], [0.3, 4.76, 50.77], [-1.14, 3.44, 49.13], [0.3, 4.76, 47.49], [-1.13, 3.43, 44.26], [0.3, 4.75, 42.62], [-1.13, 3.43, 40.98], [1.75, 6.02, 37.79], [0.32, 4.7, 36.17], [1.75, 6.02, 34.53]], "relaxed_positions_A": [[-0.95, 7.39, 6.62], [4.73, 4.54, 6.83], [-0.95, 6.83, 9.09], [-2.84, 5.12, 9.31], [6.62, 4.04, 12.14], [-2.84, 6.91, 12.4], [-0.95, 4.62, 14.63], [-2.84, 6.33, 14.9], [-0.95, 7.39, 17.59], [4.73, 4.52, 17.86], [-0.95, 6.81, 20.08], [-2.84, 5.1, 20.35], [6.62, 4.04, 23.04], [-2.84, 6.91, 23.31], [-0.95, 4.62, 25.54], [-2.84, 6.33, 25.8], [-0.9, 7.4, 28.62], [4.78, 4.54, 28.82], [-0.9, 6.82, 31.12], [-2.8, 5.1, 31.29], [2.83, 2.82, 6.62], [0.94, 4.54, 6.83], [2.84, 2.26, 9.09], [-6.63, 5.12, 9.31], [2.84, 4.04, 12.14], [0.95, 2.34, 12.4], [-4.73, 4.62, 14.63], [0.95, 1.75, 14.9], [2.84, 2.82, 17.59], [0.95, 4.52, 17.86], [2.84, 2.23, 20.08], [-6.62, 5.1, 20.35], [2.84, 4.04, 23.04], [0.95, 2.34, 23.31], [-4.73, 4.62, 25.54], [0.95, 1.75, 25.8], [2.89, 2.83, 28.6], [1.0, 4.55, 28.81], [2.89, 2.26, 31.1], [-6.57, 5.12, 31.29], [2.83, 7.39, 6.62], [-6.63, 4.54, 6.83], [2.84, 6.83, 9.09], [0.94, 5.12, 9.31], [-4.73, 4.04, 12.14], [0.95, 6.91, 12.4], [2.84, 4.62, 14.63], [0.95, 6.33, 14.9], [2.84, 7.39, 17.59], [-6.62, 4.52, 17.86], [2.84, 6.81, 20.08], [0.95, 5.1, 20.35], [-4.73, 4.04, 23.04], [0.95, 6.91, 23.31], [2.84, 4.62, 25.54], [0.95, 6.33, 25.8], [-4.69, 2.83, 28.6], [-6.58, 4.54, 28.82], [2.89, 6.83, 31.1], [1.0, 5.1, 31.29], [-0.95, 2.82, 6.62], [-2.84, 4.54, 6.83], [-0.95, 2.26, 9.09], [4.73, 5.12, 9.31], [-0.95, 4.04, 12.14], [-2.84, 2.34, 12.4], [6.62, 4.62, 14.63], [-2.84, 1.75, 14.9], [-0.95, 2.82, 17.59], [-2.84, 4.52, 17.86], [-0.95, 2.23, 20.08], [4.73, 5.1, 20.35], [-0.95, 4.04, 23.04], [-2.84, 2.34, 23.31], [6.62, 4.62, 25.54], [-2.84, 1.75, 25.8], [-0.9, 2.84, 28.59], [-2.8, 4.55, 28.8], [-0.89, 2.28, 31.09], [4.79, 5.13, 31.3], [-0.08, 6.71, 57.47], [1.35, 8.02, 55.84], [-0.08, 6.71, 54.2], [1.34, 8.07, 50.86], [-0.1, 6.75, 49.22], [1.34, 8.07, 47.59], [-0.09, 6.74, 44.35], [1.34, 8.06, 42.71], [-0.09, 6.74, 41.07], [-4.73, 4.71, 37.78], [1.4, 7.97, 36.14], [-4.73, 4.71, 34.5], [-3.33, 6.05, 57.47], [-1.89, 7.37, 55.84], [-3.33, 6.05, 54.2], [-1.91, 7.42, 50.86], [-3.34, 6.1, 49.22], [-1.91, 7.42, 47.59], [-3.34, 6.09, 44.35], [-1.9, 7.41, 42.71], [-3.33, 6.09, 41.07], [-0.41, 8.63, 37.78], [-1.84, 7.31, 36.14], [-0.41, 8.63, 34.5], [5.33, 4.75, 57.47], [-0.81, 1.49, 55.84], [5.33, 4.75, 54.2], [-0.83, 1.54, 50.86], [5.31, 4.79, 49.22], [-0.83, 1.54, 47.59], [5.32, 4.78, 44.35], [-0.82, 1.53, 42.71], [5.32, 4.78, 41.07], [0.68, 2.75, 37.78], [-0.76, 1.44, 36.14], [0.68, 2.75, 34.5], [1.0, 0.83, 57.47], [2.43, 2.15, 55.84], [1.0, 0.83, 54.2], [2.42, 2.19, 50.86], [0.98, 0.87, 49.22], [2.42, 2.19, 47.59], [0.99, 0.86, 44.35], [2.43, 2.18, 42.71], [0.99, 0.86, 41.07], [3.92, 3.41, 37.78], [2.49, 2.09, 36.14], [3.92, 3.4, 34.5], [2.08, 4.09, 57.47], [3.51, 5.41, 55.84], [2.08, 4.09, 54.2], [3.5, 5.46, 50.86], [2.07, 4.14, 49.22], [3.5, 5.46, 47.59], [2.07, 4.13, 44.35], [3.51, 5.45, 42.71], [2.07, 4.13, 41.07], [-2.57, 2.1, 37.78], [3.57, 5.35, 36.14], [-2.57, 2.1, 34.5], [-4.41, 2.79, 57.47], [-2.98, 4.11, 55.84], [-4.41, 2.79, 54.2], [-2.99, 4.15, 50.86], [-4.42, 2.83, 49.22], [-2.99, 4.15, 47.59], [-4.42, 2.82, 44.35], [-2.98, 4.14, 42.71], [-4.42, 2.82, 41.07], [-1.49, 5.36, 37.78], [-2.92, 4.05, 36.14], [-1.49, 5.36, 34.51], [-1.16, 3.44, 57.47], [0.27, 4.76, 55.84], [-1.16, 3.44, 54.2], [0.26, 4.8, 50.86], [-1.18, 3.49, 49.22], [0.25, 4.8, 47.59], [-1.17, 3.48, 44.35], [0.26, 4.79, 42.71], [-1.17, 3.48, 41.07], [1.76, 6.02, 37.78], [0.32, 4.69, 36.15], [1.75, 6.02, 34.51]], "largest_force_eV_per_A": 0.017}, "notes_on_the_results": {"warnings": ["The joined cell has rearranged, moving an atom of Se in WSe₂ by 1.9 Å, and another search could end elsewhere.", "The calculated cell of GeSe differs in shape from its measured one by over 5%, so the fit and the strains may not be the real crystal's.", "Alone, the slab of WSe₂ has rearranged, moving an atom of W by 1.9 Å, much as in the joined cell. Its bare levels are that slab's, and the work is measured against it."]}, "run_times": ["structure search with the learned potential PET-MAD and D3 (164 atoms): 196 s on 16 vCPUs (Intel Xeon).", "r²SCAN+rVV10 potentials and edges of a bulk crystal in our DFT code, 2 runs (6 to 8 atoms): 6 to 7 s each on 16 vCPUs (AMD EPYC).", "HSE06 band edges of a bulk crystal in our DFT code, 2 runs (6 to 8 atoms): 10 to 15 s each on 16 vCPUs (AMD EPYC).", "r²SCAN+rVV10 relaxation of a slab in our DFT code, 3 runs (80 to 164 atoms): 67 to 280 s each on 16 vCPUs (AMD EPYC).", "r²SCAN+rVV10 single point of a slab in our DFT code (164 atoms): 318 s on 60 vCPUs (Intel Xeon).", "r²SCAN+rVV10 single point of a slab in our DFT code, 2 runs (80 to 84 atoms): 132 to 276 s each on 16 vCPUs (Intel Xeon)."]}